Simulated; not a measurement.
{"formula": "La2IrCu", "space_group": "P2_1/m", "property": "electric field gradients and quadrupole couplings", "method": {"name": "r²SCAN", "program": "dft", "known_error": "These runs use's own PAW data, which differ from the ground state's."}, "notes": ["The gradients are for atoms at rest. Vzz is the tensor's principal value of largest size. A coupling is the size of eQVzz/h, for the isotope's tabulated quadrupole moment Q (Stone, IAEA, INDC(NDS)-0833, 2021). A site's number counts its element's sites in the structure's order.", "Spin–orbit coupling is left out, which can move the gradients at and beside Ir. In our tests it moved some heavy elements' by next to nothing, and Bi's in Bi₂Se₃ by over half."], "caution": "Some of these results are doubtful; see the notes after them.", "structure": {"cell": {"a": 5.915, "b": 4.419, "c": 7.993, "beta": 110.52}, "sites": [["La", "2e", 0.2224, 0.25, 0.4394], ["La", "2e", 0.2332, 0.25, 0.9256], ["Ir", "2e", 0.6587, 0.25, 0.286], ["Cu", "2e", 0.6485, 0.25, 0.7869]], "relaxed_in": "r²SCAN", "starting_structure": "a calculated one from the Open Quantum Materials Database"}, "values": {"sites": {"La1": {"Vzz_1e21_V_per_m2": -2.46, "asymmetry": 0.77, "isotope": "139La", "quadrupole_coupling_size_MHz": 12.3, "highest_NQR_line_MHz": 2.46}, "La2": {"Vzz_1e21_V_per_m2": 4.31, "asymmetry": 0.1, "isotope": "139La", "quadrupole_coupling_size_MHz": 21.5, "highest_NQR_line_MHz": 4.6}, "Ir": {"Vzz_1e21_V_per_m2": 14.1, "asymmetry": 0.12, "Vzz_axis": "at 88° to its shortest bond (to Cu)", "isotope": "191Ir", "quadrupole_coupling_size_MHz": 277, "highest_NQR_line_MHz": 139}, "Cu": {"Vzz_1e21_V_per_m2": 4.76, "asymmetry": 0.51, "isotope": "63Cu", "quadrupole_coupling_size_MHz": 25.3, "highest_NQR_line_MHz": 13.2}}}, "ground_state": {"method": "r²SCAN", "program": "dft", "energy_above_hull_meV_per_atom": 1, "magnetic_order": "none"}, "notes_on_the_results": {"notes": ["By Löwdin's projections in the DFT code, Ir's d orbitals hold 8.14 electrons, and dxy + dx²−y² − (dxz + dyz)/2 − dz² is −0.01, with z along the axis of Vzz. These counts move charge from anions to cations, so they compare only between sites with like neighbours, and to about 0.03 electron. A positive imbalance makes Vzz more positive, but uneven p orbitals, which aren't counted, often outweigh it.", "The gradient at Ir is less sure than the known error says.", "At La1, La2 and Cu, a coarser mesh of k-points may change the gradient by up to a quarter, or by 0.04 × 10²¹ V/m² where it is small."]}, "run_times": {"this_property": ["r²SCAN single point with electric field gradients (8 atoms, 2,100 k-points): 53 s on 16 vCPUs (Intel Xeon).", "r²SCAN single point with electric field gradients on a coarser k-mesh as a check (8 atoms, 972 k-points): 2.1 min on 4 vCPUs (Intel Xeon).", "r²SCAN single point (8 atoms, 490 k-points): 24 s on 16 vCPUs (AMD EPYC).", "Together these used 29 vCPU-minutes."]}}